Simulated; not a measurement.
{"step": "CH3C(CH)N* → CH2C(CH)N* + H*", "face": "hexagonal MoSi₂(10-11)", "about": "Part of a network of reactions for the thermal atomic layer deposition of MoSi2 on itself. The slab was cut from the crystal at rev-vdW-DF2's lattice (a = 4.612, c = 6.600 Å), and is 6.8 Å thick, with its lowest 45% of atoms held and Si outermost. In rev-vdW-DF2 it had the lowest surface energy, by only 0.7%, of 24 endings of 6 low-index faces that aren't polar, each in its smallest cell, at chemical potentials midway between those of the film's equilibria with its two neighbouring solids. In rev-vdW-DF2's tests of this slab with Cl, CO and an adatom, a finer k-mesh than the energies' moved an energy of adsorption by up to 0.02 eV (1.5%), a wider cell (where the site was the same) by 0.02 eV (1.3%), and more held layers by 0.03 eV (2.0%), where the percentages are of those energies' mean size. The solid MoSi2 of a cycle's reactions is the usual form, against which this one's static energy is +0.028 eV an atom in rev-vdW-DF2. The film is taken to be this form of the crystal, though it may grow in another, or be amorphous.", "method": "Plane-wave PAW DFT in our DFT code. rev-vdW-DF2 made the structures and vibrations, from starts that learned potentials proposed, and r²SCAN+rVV10, optB88-vdW and RPBE are single points on those structures. optB88-vdW is close kin to rev-vdW-DF2, so their agreement shows little, and RPBE has no dispersion, so it binds large fragments too weakly. A star marks what is adsorbed. Each fragment is alone in its cell on a clean face, where a film that grows is crowded and rough. Energies are electronic, with no zero-point energy unless they say so. The slab is Mo18Si42, with its lowest 27 atoms held, in a cell of 1.07 nm² by 22.5 Å, with a dipole correction. Its k-mesh is 2×2 shifted for structures and 3×3 for energies, which are extrapolated from a Gaussian smearing of 0.2 eV. Each energy had a search for lower electronic states. rev-vdW-DF2's also tested for a magnet, and the other methods have spin only where it found one. Wavenumbers are with the slab held still, so by the reduced mass the stretch of a bond to one of its atoms is too low, by up to about half where that atom is much the lighter. Reactants and products are each at their lowest found, and apart, from runs that aren't among those timed here. Atoms count as bonded within 1.22 times the sum of their covalent radii plus 0.1 Å, and hollows of different stacking aren't told apart.", "search": "The learned potential PET-MAD began 18 scans and 40 guesses with the bonds half made, and refined the lowest, which it also tried at 24 other places. Another learned potential climbed from 32 copies of the lowest tops. DFT tried 2 of the lowest paths, and a lower one may exist. Moves between sites and conformers are taken to be faster than the step. One calculator jumped between all these structures, which is the likely cause of any warning on its trajectory's energy.", "known_errors": ["Against 15 barriers of small molecules on Ru, Rh, Ir and NiAl, derived from measurements (three are those of functionals that match molecular beams, one of them RPBE), the mean absolute error was 0.41 eV (46% of the mean size) in rev-vdW-DF2, 0.50 (55%) in r²SCAN+rVV10, 0.35 (39%) in optB88-vdW and 0.16 (18%) in RPBE. On average rev-vdW-DF2 put the 7 from the gas 0.56 eV (77%) too low, the 5 splittings on the surface 0.29 eV (31%) too low and the 3 recombinations 0.28 eV (22%) too high. In rev-vdW-DF2, 29 differences between them of over 0.2 eV (0.87 on average) were 58% off, and 86% had the right sign. So rev-vdW-DF2 missed our pass mark (0.2 eV and 25%, with differences under 50% off and 85% right in sign). RPBE met it. Trends between faces are barely tested. No measured case had a halogen, a precursor or a large ligand, or was on Mo or a silicide.", "A random 162 steps were searched again on PET-MAD alone, about three times as hard and from another seed. In rev-vdW-DF2 its top was over 0.1 eV lower (about 14% of a typical barrier) in 24, and that much higher in 11. Only 10 of the lower ones were converged saddles that lead to the products, and those were at most 0.5 eV lower.", "As a test of the program alone, VASP made r²SCAN+rVV10 single points on the same structures for 1099 steps of smaller fragments without spin. Its barriers differed from our DFT code's by a mean 0.004 eV (0.6% of their mean size), and by at most 0.03."], "outcome": "The top is a saddle that was converged on DFT's forces, with a negative curvature along its mode. DFT relaxations from its two sides gave the structures before and after it. Those could stop at 0.05 eV/Å, so either may be a shelf and no true minimum.", "top_above_the_reactants_eV": {"rev-vdW-DF2": 0.97, "r²SCAN+rVV10": 1.09, "optB88-vdW": 0.97, "RPBE": 1.05, "range": "0.12 eV, 12% of their mean size (0.12 eV without RPBE)"}, "reaction_energy_eV": {"rev-vdW-DF2": 0.16, "r²SCAN+rVV10": 0.12, "optB88-vdW": 0.2, "RPBE": 0.33, "range": "0.21 eV, 104% of their mean size (0.08 eV without RPBE)", "signs": "agree"}, "rates": {"about": "By transition-state theory, at kT/h over the highest in free energy of the top and the two sides, with no tunnelling, diffusion or count of equivalent paths. Where two fragments meet, a constant is per site, and is to be multiplied by both coverages. The adsorbate's atoms vibrate harmonically on a rigid slab, with imaginary modes and those under 50 cm⁻¹ raised to that, which understates the entropy of what is loosely bound.", "°C": [200, 300, 400], "forward": {"rev-vdW-DF2_zero_point_change_to_the_top_eV": -0.15, "rev-vdW-DF2_prefactor_over_the_top_at_300_°C_per_s": "2.6e+12", "log10_rate_constant_per_s": {"rev-vdW-DF2": [3.7, 5.3, 6.4], "r²SCAN+rVV10": [2.5, 4.2, 5.5], "optB88-vdW": [3.6, 5.2, 6.3], "RPBE": [2.8, 4.5, 5.8], "range": [1.2, 1.1, 0.9], "range_without_RPBE": [1.2, 1.1, 0.9]}}, "backward": {"rev-vdW-DF2_zero_point_change_to_the_top_eV": -0.04, "rev-vdW-DF2_prefactor_over_the_top_at_300_°C_per_s": "1.6e+13", "log10_rate_constant_per_s": {"rev-vdW-DF2": [5.0, 6.5, 7.5], "r²SCAN+rVV10": [3.3, 5.1, 6.4], "optB88-vdW": [5.4, 6.8, 7.8], "RPBE": [6.0, 7.3, 8.2], "range": [2.7, 2.2, 1.8], "range_without_RPBE": [2.1, 1.7, 1.4]}}}, "in_rev-vdW-DF2": {"apart": {"CH3C(CH)N*": "C to 1 Mo and 1 Si; N to 1 Mo and 1 Si", "CH2C(CH)N*": "C to 1 Mo and 1 Si; C to 1 Si; N to 1 Mo and 1 Si", "H*": "H to 1 Mo and 1 Si"}, "along_the_path": {"before": {"eV_against_the_top_on_the_structures_mesh": -0.96, "parting_C4–H7_Å": 1.1, "bonded": "C to 1 Mo and 1 Si; N to 1 Mo and 1 Si"}, "top": {"eV_against_the_top_on_the_structures_mesh": 0.0, "parting_C4–H7_Å": 1.73, "bonded": "C to 1 Mo and 1 Si; H to 1 Si; N to 1 Mo and 1 Si"}, "after": {"eV_against_the_top_on_the_structures_mesh": -0.23, "parting_C4–H7_Å": 2.98, "bonded": "C to 1 Mo and 1 Si; H to 1 Si; N to 1 Mo and 1 Si"}}, "at_the_top": {"bonds_to_the_slab_Å": {"C1–Si(s)": [1.85], "C1–Mo(s)": [2.51], "H7–Si(s)": [1.61], "N8–Si(s)": [1.75], "N8–Mo(s)": [2.11]}, "own_bonds_Å": {"C1–H2": 1.09, "C1–C3": 1.45, "C3–C4": 1.39, "C4–H5": 1.09, "C4–H6": 1.09, "C3–N8": 1.4}, "bader_charge_e": -2.38, "bader_charges_e": {"C1": -0.91, "H2": 0.03, "C3": 0.39, "C4": -0.07, "H5": 0.05, "H6": 0.04, "H7": -0.38, "N8": -1.53}, "work_function_eV": {"clean": 5.07, "with_it": 4.79}, "d_band_centre_of_the_bonded_atoms_when_clean_eV": -0.19, "largest_move_of_a_slab_atom_Å": 0.4, "wavenumbers_cm-1": "762i 213 224 277 293 383 454 581 585 648 689 829 865 872 952 988 1154 1248 1299 1401 1514 3034 3049 3144", "structure_Å": "C1 0.00 0.00 0.64; H2 0.65 -0.61 1.27; C3 -0.25 1.33 1.16; C4 0.56 1.87 2.15; H5 0.31 2.85 2.56; H6 1.21 1.22 2.73; H7 1.84 2.48 1.15; N8 -1.15 2.16 0.48; Mo(s) 1.08 0.32 -1.61; Si(s) -1.18 -0.90 -0.47; Si(s) 2.09 2.54 -0.44; Mo(s) -0.38 3.19 -1.18; Si(s) -2.78 1.70 0.04"}}, "run_times": ["a search for a fragment's poses with the learned potential PET-MAD (68 atoms): 494 s on 16 vCPUs (AMD EPYC).", "a search for a step's saddles with the learned potential PET-MAD (68 atoms): 1,207 s on 16 vCPUs (AMD EPYC).", "rev-vdW-DF2 search for a saddle and its ends in our DFT code, with the learned potential PET-MAD choosing the steps (68 atoms): 1,015 s on 16 vCPUs (Intel Xeon).", "rev-vdW-DF2 relaxation of a slab in our DFT code (60 atoms): 35 s on 16 vCPUs (Intel Xeon).", "rev-vdW-DF2 single point on a slab in our DFT code, with a search for lower electronic states, 3 runs (60 to 68 atoms): 17 to 202 s each on 16 vCPUs (AMD EPYC).", "r²SCAN+rVV10 single point on a slab in our DFT code, with a search for lower electronic states, 2 runs (60 to 68 atoms): 61 to 143 s each on 16 vCPUs (AMD EPYC, Intel Xeon).", "optB88-vdW single point on a slab in our DFT code, with a search for lower electronic states, 2 runs (60 to 68 atoms): 42 to 101 s each on 16 vCPUs (AMD EPYC, Intel Xeon).", "RPBE single point on a slab in our DFT code, with a search for lower electronic states, 2 runs (60 to 68 atoms): 27 to 34 s each on 16 vCPUs (AMD EPYC, Intel Xeon).", "searches for saddles and their ends with a learned potential, and not DFT (68 atoms): 14 s on one shared H100.", "rev-vdW-DF2 force constants of an adsorbate by finite differences in our DFT code, 2 runs (68 atoms): 445 to 663 s each on 16 vCPUs (Intel Xeon)."]}